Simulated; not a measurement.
{"formula": "MgHgZn2Se4", "space_group": "I-42m", "property": "point defect", "of": {"defect": "Li on Hg's site"}, "method": {"name": "HSE06 supercell at one k-point, with the atoms held where r²SCAN+rVV10 left them after a search in PBEsol, and corrected for its size", "program": "VASP 6.6.1, with our DFT code for the band gap and the permittivities, and pydefect 0.10.1 for the correction", "known_error": "Only two deep acceptors' levels were checked, which were 0.06 and 0.13 eV deeper than measured; it binds localised holes less deeply than our study in r²SCAN, by up to 2 eV in the widest gaps."}, "notes": ["Charges from +1 to −1 were calculated, in a supercell of 48 atoms whose images lie 10.9 Å apart. There, at one mean-value k-point, away from Γ, VASP relaxed ten defect structures with PBEsol, and then, with r²SCAN+rVV10, the best at each charge that the defect held. A relaxation stops, often at its first step in the second functional, once it is predicted to gain under 4 meV more in the first or 8 meV in the second, and that gain is counted. One that runs out of steps may have up to 50 meV left. The size correction (after Kumagai and Oba) uses a static permittivity of 10.7 to 10.8 by axis.", "Only the nearest neighbours are listed, so longer bonds may be left out.", "A shallow level's depth isn't the hybrid's own, since the model takes its mass and permittivity from the study in r²SCAN.", "The remaining notes are on the crystal's structure and ground state.", "The gap in r²SCAN+rVV10 is typically 20 to 30% too narrow, by our tests.", "With spin–orbit coupling a gap in r²SCAN+rVV10 is usually too narrow, so it needn't be nearer the real one than the gap without."], "structure": {"cell": {"a": 5.789, "c": 11.845}, "sites": [["Mg", "2a", 0, 0, 0], ["Hg", "2b", 0, 0, 0.5], ["Zn", "4d", 0, 0.5, 0.25], ["Se", "8i", 0.2421, 0.2421, 0.1352]], "relaxed_in": "r²SCAN+rVV10", "starting_structure": "a calculated one from the Alexandria database"}, "values": {"host_band_gap_eV": 1.98, "stable_charges": [0, -1], "further_charges_may_be_stable": true, "transition_levels": [{"charges": "0/-1", "above_valence_band_eV": 0.08, "below_conduction_band_eV": 1.9, "kind": "shallow acceptor"}]}, "ground_state": {"method": "r²SCAN+rVV10", "program": "our DFT code", "energy_above_hull_meV_per_atom": 29, "magnetic_order": "none"}, "notes_on_the_results": {"notes": ["VASP then ran HSE06 on two of the defect's structures and on the perfect cell, with the atoms held. Those are the states that were stable in r²SCAN or might become so, and the hybrid hasn't tested any other charge. The valence-band top is the perfect cell's highest level, moved by r²SCAN's step from its k-point to the true top, and the gap of 2.0 eV is HSE06's by our DFT code. These values leave out spin–orbit coupling, which narrows the ground state's gap by 0.11 eV.", "As the Fermi level rises through the gap, the defect's charge goes from 0 to −1. (0/−1) is shallow: no deeper state of its hole was found, and a hydrogen-like model with a calculated band mass of 0.67 free-electron masses binds it by roughly 0.08 eV. No positive state was found to be stable in the gap (but no starting structure put a second hole into the first one's distortion).", "Counting from the valence-band top, the study from r²SCAN+rVV10's energies, in the same gap, has (0/−1) at 0.23 eV. That study's energy at a charge of 0 isn't plain r²SCAN's, whose self-interaction tends to spread a carrier. The trapped hole's energy is taken from its orbital, as calculated in the same structure without that carrier.", "At a charge of −1, it has 4 Se at 2.52 Å, where Hg had 4 Se at 2.65 Å."]}, "run_times": {"this_property": ["Our DFT code, r²SCAN single point, 2 runs (8 atoms): 5 s (75 k-points) and 17 s (200 k-points) on 4 vCPUs (AMD EPYC).", "Our DFT code, r²SCAN single point with band energies, 2 runs (8 atoms, 75 k-points): 11 s (bands at 3 k-points) and 13 s (bands at 49 k-points) on 4 vCPUs (AMD EPYC).", "Our DFT code, HSE06 single point (8 atoms, 75 k-points): 39 s on 16 vCPUs (AMD EPYC).", "Our DFT code, r²SCAN single point with band energies (8 atoms, 5×5×5 k-mesh, bands at 4 k-points): 11 s on 4 vCPUs (AMD EPYC).", "Our DFT code, r²SCAN DFPT Γ-point phonons, permittivity and Born charges with their ground state (8 atoms, 147 k-points, further k-points of its own for the field's response): 54 s on 16 vCPUs (AMD EPYC).", "pydefect, finite-size charge corrections, 17 runs: 2 to 4 s each on 4 vCPUs (AMD EPYC), summing to 57 s.", "Its runs, timed or not, include those on the perfect crystal, and the semilocal search for the defect's structures."]}}